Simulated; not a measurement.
{"material": "amorphous SiO₂/largely crystalline HfO₂ with an oxide layer of 75% C and 25% Ag", "family": "dipole layers between amorphous silica and largely crystalline hafnia", "design": {"dopant": "C", "codopant": "Ag", "share": 25}, "added_cations_1e14_per_cm2": {"Ag": 1.81, "C": 5.44}, "method": "Learned potentials made this structure. NEP89 quenched the two films, and PET-MAD relaxed them, and then, with every mass set to 25 u, melted the middle of the stack at 5000 K, held it at 3200 K for 4.5 ps, cooled it to 1400 K in 9 ps and then to 100 K, and relaxed it. r²SCAN at 500 eV (PAW, Γ point, dipole correction) then relaxed it for up to 12 steps, towards 0.12 eV/Å. Atoms tagged 0 stayed where the potentials put them, and those tagged 2 moved as one body. The undoped stacks' and crystalline oxides' values were calculated beforehand in the DFT code, with the same PAW files. A threshold shift is the vacuum step of a blank, which is the same stack with a layer of HfO₂, less this stack's. In trials with C alone, no chain of bonds joined the silica to the hafnia in 12 of 16 cells. The shift of such a cell is that of two separate faces with the oxide between them, and not of a bonded gate stack. About half of the carbon was free CO₂.", "check_against_measurements": "This method missed its check: for six elements, differences between mean shifts were 0.32 V off, where 0.25 was allowed and predicting no change gives 0.44. That supports a large change's direction, and not its size. The other quantities are unchecked. No measured shift was compared for Ag. No measured shift was compared for C.", "limits": "There is no silicon channel, gate metal or fixed charge, and the layer was put at the interface by hand. The potentials have no explicit long-range electrostatics. PET-MAD's energies favour large dipoles more than r²SCAN's do, so it probably exaggerates differences between layers. The slab's free faces can set its gap. The melt's height is fixed by an assumed volume for each oxide, which the added thickness mostly repeats.", "note": "This is one small glass. Its step scatters from glass to glass by 0.6 to 1.2 V, depending on the layer, so only the mean of many is a prediction. A state's shares are as the DFT code divides it among the atoms, and another division would give other shares.", "zero_of_the_shifts": "The blank only adds HfO₂ to HfO₂, which should shift nothing, yet its vacuum step lies 0.26 ± 0.05 V from that of the stack with no layer, for an unknown cause. So the zero of these shifts is unsure by about that much, and those from the blank were mostly more negative than the measured ones.", "threshold_shift_of_all_cells_V": {"mean": -0.97, "standard_error": 0.121, "cells": 117, "mean_from_the_stack_with_no_layer": -0.696}, "r2SCAN": {"vacuum_step_hafnia_less_silica_eV": -1.631, "slab_gap_eV": 3.174, "highest_filled_state_shares": {"O": 0.41, "Si": 0.02, "Hf": 0.0, "Ag": 0.56, "C": 0.0}, "lowest_empty_state_shares": {"O": 0.45, "Si": 0.01, "Hf": 0.46, "Ag": 0.05, "C": 0.03}, "threshold_shift_V": 0.203, "largest_force_left_eV_per_angstrom": 5.232, "dopants": {"Ag": {"effective_coordination_number": 3.17, "oxygen_bond_angstrom": 2.344, "share_of_its_oxygens_on_Si": 0.71, "share_of_its_oxygens_on_Hf": 0.29}, "C": {"effective_coordination_number": 2.31, "oxygen_bond_angstrom": 1.192, "share_of_its_oxygens_on_Si": 0.0, "share_of_its_oxygens_on_Hf": 0.43}}, "Si_O_Si_bridges": 46, "oxygens_on_one_Si": 4, "O_O_bonds": 0}, "structure_from_the_learned_potentials": {"cell_angstrom": [10.5, 10.5, 30.0], "elements": "O Si Si Si O O O Si O O O Si Si O Si O Si Si Si O Si O O Si O O O Si Si O O O O O Si O O Si O O Si O O O O Si O O Si O O O O Si O Si O O O Si Si O O Si O O O O O O O O O O O O O O O Hf O O O Hf O O O Hf O O Hf O Hf O O O O Hf O O O Hf O O Hf O O Hf Hf Hf O O O Hf O Hf O O O O O Hf Hf Hf Hf O O O Hf Hf O O Hf O O O Hf Hf Hf O Hf O O O O O Ag C C O C Ag C O O C O C O O O O O O O", "tags": "001111000001101110010001101001100011101001111100110101001111100011011110122121111112121212212111211222211221211221212212121221111222122211212221111111111111111111111", "positions_angstrom": [[3.377, 3.662, 5.985], [4.443, 4.417, 6.969], [7.082, 6.497, 9.162], [3.595, 1.044, 12.344], [7.347, 7.104, 12.676], [1.542, 6.458, 12.019], [4.053, 10.207, 8.434], [3.452, 9.07, 7.431], [10.32, 10.194, 5.799], [0.429, 7.787, 7.082], [9.6, 4.135, 7.297], [4.58, 8.776, 12.594], [4.846, 10.267, 9.926], [0.727, 4.237, 5.341], [4.561, 3.81, 13.541], [4.051, 0.904, 10.777], [0.703, 7.802, 11.514], [1.226, 7.245, 8.43], [0.24, 4.218, 8.415], [3.269, 4.736, 13.135], [5.361, 7.169, 6.913], [0.87, 9.965, 8.254], [9.397, 2.346, 5.308], [8.214, 7.875, 11.57], [0.693, 1.32, 10.101], [4.699, 8.564, 6.527], [8.379, 1.62, 10.866], [9.644, 3.925, 5.71], [10.428, 0.563, 8.929], [0.98, 9.192, 12.187], [9.079, 10.262, 9.339], [4.219, 6.012, 6.846], [7.773, 5.666, 7.941], [6.551, 6.678, 5.921], [1.315, 2.291, 11.236], [5.23, 3.346, 10.653], [9.902, 3.731, 9.706], [0.819, 9.331, 6.754], [4.395, 2.252, 13.079], [2.749, 7.837, 8.269], [1.814, 3.294, 6.188], [8.034, 7.475, 9.997], [2.037, 1.491, 12.417], [3.734, 10.102, 13.025], [7.28, 5.35, 14.876], [3.085, 6.011, 12.118], [6.019, 4.172, 6.576], [0.948, 5.666, 8.527], [7.914, 0.124, 10.389], [6.428, 0.171, 9.726], [9.992, 1.498, 7.675], [9.689, 7.319, 11.965], [1.41, 1.772, 5.778], [3.825, 3.987, 10.07], [2.364, 9.515, 6.303], [7.235, 5.285, 6.431], [3.884, 7.305, 12.66], [2.427, 3.247, 10.518], [0.738, 7.787, 9.876], [9.164, 3.033, 10.985], [6.372, 4.33, 11.292], [4.112, 3.984, 8.494], [5.928, 7.349, 8.441], [10.37, 1.303, 6.094], [6.404, 5.54, 10.249], [10.475, 2.947, 11.966], [1.483, 3.366, 7.786], [8.013, 9.516, 11.597], [4.909, 8.987, 10.971], [7.966, 3.982, 11.521], [3.634, 5.496, 10.665], [8.346, 4.826, 5.315], [4.248, 1.182, 18.498], [3.47, 5.434, 22.875], [10.469, 0.183, 22.872], [1.64, 6.967, 20.798], [6.969, 7.961, 22.684], [8.324, 0.333, 15.049], [5.681, 8.716, 13.763], [3.468, 7.68, 20.326], [5.225, 6.995, 21.031], [8.696, 9.181, 20.688], [10.179, 8.973, 18.679], [10.47, 3.96, 24.26], [7.834, 9.726, 17.8], [8.718, 2.666, 24.632], [4.943, 4.09, 17.674], [1.719, 1.296, 23.154], [4.238, 7.338, 18.356], [5.219, 7.918, 24.64], [3.47, 3.958, 24.257], [8.027, 2.559, 15.006], [5.221, 1.295, 23.154], [2.463, 1.713, 15.852], [2.988, 9.512, 20.199], [0.326, 4.051, 17.721], [3.468, 2.707, 22.671], [6.748, 3.851, 15.952], [5.843, 9.617, 19.762], [1.723, 5.106, 24.691], [3.469, 0.18, 22.868], [8.72, 6.552, 23.171], [1.719, 2.666, 24.625], [6.394, 4.359, 20.048], [3.555, 0.872, 20.282], [8.72, 10.362, 24.688], [10.47, 5.436, 22.879], [6.76, 7.281, 14.627], [10.469, 9.215, 24.267], [10.217, 7.69, 20.341], [7.246, 7.243, 18.78], [5.22, 2.665, 24.626], [10.462, 2.711, 22.673], [7.996, 5.309, 19.294], [5.22, 5.105, 24.69], [8.726, 7.954, 17.557], [10.461, 7.962, 22.685], [8.717, 7.919, 24.646], [10.364, 1.398, 18.941], [6.968, 2.709, 22.672], [8.307, 7.862, 15.654], [8.719, 1.299, 23.157], [6.986, 2.619, 20.584], [5.222, 6.547, 23.168], [6.971, 3.958, 24.259], [7.251, 1.428, 18.984], [7.738, 4.511, 17.538], [8.594, 6.633, 21.04], [5.911, 0.188, 17.974], [3.47, 9.214, 24.263], [6.972, 5.434, 22.876], [1.721, 10.361, 24.685], [10.448, 2.513, 20.515], [5.218, 10.361, 24.686], [1.717, 7.919, 24.638], [8.721, 5.107, 24.692], [6.872, 8.177, 20.578], [8.916, 0.128, 19.263], [6.97, 9.213, 24.266], [9.02, 3.85, 20.23], [1.72, 6.548, 23.168], [6.97, 0.181, 22.872], [3.467, 7.959, 22.683], [8.811, 1.404, 21.048], [1.933, 3.932, 15.454], [3.223, 4.461, 19.172], [9.158, 5.422, 13.424], [7.723, 1.34, 15.408], [10.48, 4.777, 16.89], [5.003, 9.052, 17.14], [4.878, 7.776, 17.307], [10.062, 10.163, 13.532], [2.206, 2.821, 15.649], [10.138, 5.492, 16.041], [9.736, 6.496, 18.742], [1.713, 7.853, 16.148], [1.801, 1.659, 20.938], [4.092, 4.29, 18.425], [1.352, 8.802, 15.593], [5.806, 4.558, 12.777], [2.041, 6.903, 16.727], [4.925, 3.788, 15.094], [5.28, 1.567, 21.063], [5.368, 6.992, 16.432], [6.679, 1.361, 16.258]]}, "structure_after_r2SCAN": {"cell_angstrom": [10.5, 10.5, 30.0], "elements": "O Si Si Si O O O Si O O O Si Si O Si O Si Si Si O Si O O Si O O O Si Si O O O O O Si O O Si O O Si O O O O Si O O Si O O O O Si O Si O O O Si Si O O Si O O O O O O O O O O O O O O O Hf O O O Hf O O O Hf O O Hf O Hf O O O O Hf O O O Hf O O Hf O O Hf Hf Hf O O O Hf O Hf O O O O O Hf Hf Hf Hf O O O Hf Hf O O Hf O O O Hf Hf Hf O Hf O O O O O Ag C C O C Ag C O O C O C O O O O O O O", "tags": "001111000001101110010001101001100011101001111100110101001111100011011110122121111112121212212111211222211221211221212212121221111222122211212221111111111111111111111", "positions_angstrom": [[3.377, 3.662, 5.985], [4.443, 4.417, 6.969], [7.102, 6.516, 9.14], [3.608, 1.087, 12.334], [7.362, 7.116, 12.454], [1.557, 6.418, 12.037], [4.053, 10.207, 8.434], [3.452, 9.07, 7.431], [10.32, 10.194, 5.799], [0.429, 7.787, 7.082], [9.6, 4.135, 7.297], [4.593, 8.818, 12.543], [4.831, 10.294, 9.907], [0.727, 4.237, 5.341], [4.588, 3.847, 13.59], [4.069, 0.954, 10.767], [0.798, 7.798, 11.494], [1.226, 7.245, 8.43], [0.24, 4.218, 8.415], [3.274, 4.791, 13.267], [5.361, 7.169, 6.913], [0.87, 9.965, 8.254], [9.397, 2.346, 5.308], [8.283, 7.928, 11.442], [0.699, 1.321, 10.102], [4.699, 8.564, 6.527], [8.35, 1.658, 10.84], [9.644, 3.925, 5.71], [10.428, 0.563, 8.929], [1.238, 9.16, 12.152], [9.07, 10.282, 9.324], [4.219, 6.012, 6.846], [7.773, 5.666, 7.941], [6.551, 6.678, 5.921], [1.309, 2.316, 11.227], [5.258, 3.364, 10.64], [9.902, 3.737, 9.704], [0.819, 9.331, 6.754], [4.366, 2.306, 13.095], [2.749, 7.837, 8.269], [1.814, 3.294, 6.188], [8.128, 7.497, 9.889], [2.037, 1.501, 12.397], [3.775, 10.154, 13.034], [7.477, 5.498, 14.6], [3.118, 6.023, 12.184], [6.019, 4.172, 6.576], [0.948, 5.666, 8.527], [7.898, 0.169, 10.354], [6.413, 0.195, 9.702], [9.992, 1.498, 7.675], [9.751, 7.445, 11.933], [1.41, 1.772, 5.778], [3.842, 3.997, 10.076], [2.364, 9.515, 6.303], [7.235, 5.285, 6.431], [3.891, 7.35, 12.698], [2.422, 3.278, 10.521], [0.763, 7.793, 9.875], [9.148, 3.056, 10.979], [6.376, 4.374, 11.283], [4.112, 3.984, 8.494], [5.928, 7.349, 8.441], [10.37, 1.303, 6.094], [6.42, 5.578, 10.238], [10.464, 2.952, 11.956], [1.483, 3.366, 7.786], [8.028, 9.552, 11.539], [4.848, 9.004, 10.919], [7.968, 4.02, 11.51], [3.665, 5.484, 10.74], [8.346, 4.826, 5.315], [4.91, 1.488, 18.031], [4.163, 5.81, 22.371], [11.162, 0.558, 22.368], [2.294, 7.305, 20.355], [7.661, 8.337, 22.181], [8.75, 0.664, 14.542], [5.812, 8.84, 13.59], [4.113, 8.068, 19.949], [5.898, 7.328, 20.538], [9.343, 9.498, 20.255], [10.861, 9.309, 18.297], [11.163, 4.336, 23.757], [8.537, 10.05, 17.307], [9.411, 3.042, 24.128], [5.48, 4.635, 17.484], [2.412, 1.672, 22.651], [4.554, 7.781, 17.932], [5.911, 8.294, 24.136], [4.163, 4.334, 23.754], [8.361, 2.863, 14.51], [5.914, 1.671, 22.651], [2.696, -0.33, 16.53], [3.616, 9.898, 19.779], [1.503, 3.944, 17.895], [4.161, 3.083, 22.167], [7.051, 3.985, 15.674], [6.508, 9.888, 19.29], [2.416, 5.482, 24.188], [4.162, 0.556, 22.365], [9.412, 6.928, 22.668], [2.411, 3.042, 24.122], [7.103, 4.751, 19.663], [4.236, 1.23, 19.834], [9.412, 10.738, 24.185], [11.163, 5.812, 22.375], [6.96, 7.427, 14.394], [11.161, 9.591, 23.763], [10.88, 8.01, 19.858], [7.947, 7.546, 18.227], [5.912, 3.04, 24.123], [11.155, 3.087, 22.17], [8.683, 5.606, 18.72], [5.913, 5.481, 24.186], [9.463, 8.291, 17.02], [11.153, 8.338, 22.182], [9.41, 8.295, 24.143], [11.028, 1.638, 18.454], [7.661, 3.085, 22.168], [8.611, 8.001, 15.269], [9.412, 1.675, 22.653], [7.702, 2.974, 20.08], [5.914, 6.923, 22.664], [7.664, 4.334, 23.756], [7.89, 1.73, 18.514], [8.272, 4.608, 17.113], [9.259, 6.95, 20.521], [6.565, 0.448, 17.547], [4.162, 9.59, 23.76], [7.664, 5.81, 22.373], [2.413, 10.737, 24.182], [11.155, 2.86, 19.95], [5.911, 10.737, 24.183], [2.41, 8.295, 24.135], [9.414, 5.483, 24.189], [7.56, 8.433, 20.063], [9.557, 0.426, 18.828], [7.662, 9.589, 23.762], [9.688, 4.168, 19.671], [2.412, 6.924, 22.665], [7.663, 0.557, 22.368], [4.16, 8.335, 22.18], [9.504, 1.771, 20.552], [2.349, 1.85, 15.833], [3.968, 4.84, 19.222], [9.376, 5.456, 13.268], [8.13, 1.653, 14.928], [11.519, 4.279, 16.904], [5.686, 9.278, 16.692], [5.277, 8.071, 16.891], [10.294, 10.265, 13.243], [2.521, 0.759, 16.185], [11.081, 4.632, 15.909], [10.439, 6.785, 18.198], [1.755, 7.522, 16.077], [2.48, 2.03, 20.443], [4.736, 4.741, 18.356], [0.971, 8.273, 15.722], [5.78, 4.614, 12.751], [2.486, 6.768, 16.431], [5.105, 3.819, 15.103], [5.985, 1.914, 20.57], [5.559, 7.147, 16.054], [7.133, 1.638, 15.815]]}, "run_times": ["melt and quench of 2 cells with the learned potential PET-MAD, 64 runs (165 atoms): 2,186 to 5,695 s each on 4 vCPUs (AMD EPYC, Intel Xeon).", "r²SCAN relaxation, 126 runs (165 atoms): 220 to 1,682 s each on 16 vCPUs (AMD EPYC, Intel Xeon).", "HSE06 single point, 4 runs (165 atoms): 579 to 944 s each on 16 vCPUs (AMD EPYC, Intel Xeon)."]}